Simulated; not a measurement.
{"step": "Ga• + H₂ → Ga–H + H", "site": "a dangling bond on Ga, backed by three N", "place": "0.9 Å into the Al₀.₂₅Ga₀.₇₅N from interface 1, the Ga face, (0001), of Al₀.₂₅Ga₀.₇₅N under Al₂O₃", "stack": "Al₂O₃ on Al₀.₂₅Ga₀.₇₅N(0001)", "series": ["a molecule that passivates one dangling bond and frees an H atom (at H159, a dangling bond on Ga, backed by three N) in a stack of Al₂O₃ on Al₀.₂₅Ga₀.₇₅N(0001), by the molecule", "the step X• + H₂ → X–H + H (X is the site's own atom), at the dangling bonds in a stack of Al₂O₃ on Al₀.₂₅Ga₀.₇₅N(0001)", "X• + H₂ → X–H + H (X is the site's own atom), at the dangling bond that H159 leaves in a stack of Al₂O₃ on Al₀.₂₅Ga₀.₇₅N(0001), and in stacks of the same bonding, by the channel's share of Al"], "model": "The clean cell has 285 atoms and is 11.5 × 11.5 Å in the plane. It repeats 13 Å of Al₀.₂₅Ga₀.₇₅N and 11 Å of amorphous Al₂O₃, with no vacuum. The cell is a periodic stack of 13 Å of Al₀.₂₅Ga₀.₇₅N(0001), at GaN's r²SCAN lattice in the plane, and 11 Å of amorphous Al₂O₃, of about 3.2 g/cm³. The alloy's Al atoms lie at random, while its band edges are those of an ordered crystal. The channel's two faces have 12 N–Al, 10 Ga–O, 4 Al–O, 3 N–H and 1 Ga–H bonds. The film has just enough oxygen to close every shell. The learned potentials NEP89 and PET-MAD melted the film and cooled it over about 110 ps, with restraints that kept the faces' chosen bonds, the layers and a small dipole, and hindered its crystallising. It was chosen from several such quenches for a clean gap and a weak field in the channel, in r²SCAN, as Al₂O₃ on GaN(0001), whose elements were then changed. r²SCAN made and undid 24 defects in it, to let it settle, and relaxed its atoms and its period. A real interface has many local structures, and this is only one model. The disorder of so small a cell leaves a built-in field of about 0.6 V/nm in the film, in HSE06, which shifts its levels with depth. The Al₂O₃ has partly ordered, following the crystal, with its O in five planes, so it is no true glass, though its band edges are taken as the glass's.", "method": "Plane-wave PAW DFT in our DFT code, with waves that fade out about a cutoff of 510 eV and end at 561, the one k-point (¼, ¼, ¼) and 0.01 eV of Gaussian smearing. A model of springs sketched routes for this step, with its possible partners and the sides from which they meet. PET-MAD and another learned potential followed those, and proposed 2 routes. The meta-GGA r²SCAN took a single point at each one's top, and relaxed the ends of the lowest 1, with all atoms free in a fixed lattice. It ran a climbing-image nudged elastic band of five inner images on 1 of them. The screened hybrid HSE06 then relaxed that route's ends and band again. The values in the double range-separated hybrid HISS and the long-range corrected hybrid LC-ωPBE are single points on HSE06's structures. The values in r²SCAN+rVV10 and the GGA RPBE are single points on r²SCAN's structures. The periodic images of each stage's fitted dipole are removed by this study's own model of layered dielectrics. Every functional's start, top and end were solved with a search for lower electronic states. This is one step at one site of one model, and another mechanism can be lower. The energies have no vibrations, tunnelling or temperature.", "known_errors": "Against 10 measured activation energies of H₂'s reaction with dangling bonds and of the H's loss, with zero-point terms, HSE06 was 0.35 eV off on average (16% of their size). That missed our marks, but beat predicting no change between like cases. The others' mean misses were: HISS 0.36 eV (17%), r²SCAN 0.39 eV (18%). At the Si and Ge of a channel, its barriers counted from H₂ in the gas were on average 0.33 eV too low (21%), and its energies to free an H atom 0.48 eV too high (18%). Some of the measured barriers count from H₂ dissolved in the oxide, which could move that first error by 0.1 eV (6%) either way. Those are all in Si, SiGe, SiC or SiO₂, and no other material's, passivant's or step's energy was checked. In 162 cases drawn at random, a wider search from another seed found a top over 0.1 eV lower in r²SCAN for 11, by up to 1.05 eV (65% of its barrier). In 124 cases, VASP's r²SCAN barrier on the same structures differed by 0.01 eV on average (0.9%). A site alone was relaxed once from the clean stack's structure, with no search for lower forms. ", "notes": ["In HSE06 the end reacted as it relaxed, so it was relaxed again with H286–H287 held apart, at about a learned potential's distance. It is no minimum, and energies that count from it depend on that distance."], "conventions": "The reaction energy is the end's less the start's. Each is this route's own local minimum, with the reactants or the products side by side, and their lowest form can lie well under it. Atoms keep their numbers in the clean stack, but for added ones and the site's own H, which follow those, and z runs across the layers. Each near atom is given in one periodic image, so a bond may cross the cell's edge. An IAO charge is an atom's charge in our DFT code's intrinsic atomic orbitals.", "bonds_in_HSE06": {"broken": ["H286–H287"], "formed": ["Ga144–H286"]}, "barrier_eV": {"HSE06": 0.67, "HISS": 0.68, "LC-ωPBE": 0.58, "r²SCAN": 0.63, "r²SCAN+rVV10": 0.62, "RPBE": 0.69}, "reverse_barrier_eV": {"HSE06": 0.08, "HISS": 0.12, "LC-ωPBE": 0.11, "r²SCAN": 0.07, "r²SCAN+rVV10": 0.07, "RPBE": 0.03}, "reaction_energy_eV": {"HSE06": 0.59, "HISS": 0.56, "LC-ωPBE": 0.47, "r²SCAN": 0.56, "r²SCAN+rVV10": 0.55, "RPBE": 0.66}, "eV over the neutral dangling bond alone and H₂ in the gas": {"start": {"HSE06": 0.91, "HISS": 0.86, "LC-ωPBE": 0.91, "r²SCAN": 0.85, "r²SCAN+rVV10": 0.74, "RPBE": 1.29}, "top": {"HSE06": 1.58, "HISS": 1.54, "LC-ωPBE": 1.49, "r²SCAN": 1.48, "r²SCAN+rVV10": 1.36, "RPBE": 1.98}, "end": {"HSE06": 1.5, "HISS": 1.42, "LC-ωPBE": 1.38, "r²SCAN": 1.41, "r²SCAN+rVV10": 1.29, "RPBE": 1.95}}, "eV over the neutral passivated site alone and a free H atom": {"start": {"HSE06": -0.39, "HISS": -0.31, "LC-ωPBE": -0.21, "r²SCAN": -0.55, "r²SCAN+rVV10": -0.63, "RPBE": -0.36}, "top": {"HSE06": 0.28, "HISS": 0.37, "LC-ωPBE": 0.38, "r²SCAN": 0.07, "r²SCAN+rVV10": -0.01, "RPBE": 0.33}, "end": {"HSE06": 0.2, "HISS": 0.26, "LC-ωPBE": 0.27, "r²SCAN": 0.0, "r²SCAN+rVV10": -0.08, "RPBE": 0.3}}, "reaction_energy_between_the_separated_parts_eV": {"HSE06": 1.3, "HISS": 1.17, "LC-ωPBE": 1.12, "r²SCAN": 1.41, "r²SCAN+rVV10": 1.37, "RPBE": 1.65}, "agreement_of_the_functionals": {"spread_of_the_barrier": "0.11 eV, or 16% of HSE06's barrier", "all_give_the_reaction_energy_one_sign": true}, "paths": {"HSE06": {"distance_along_it_angstrom": [0.0, 0.64, 1.45, 2.11, 2.77, 3.57, 3.86], "uncorrected_energy_eV": [0.0, 0.1, 0.46, 0.6, 0.67, 0.6, 0.59], "lengths_angstrom": {"Ga144–H286": [2.89, 2.57, 2.14, 1.93, 1.7, 1.59, 1.57], "H286–H287": [0.76, 0.78, 1.03, 1.51, 1.52, 1.52, 1.62]}}, "r²SCAN": {"distance_along_it_angstrom": [0.0, 0.53, 1.12, 1.63, 2.12, 2.83, 3.88], "uncorrected_energy_eV": [0.0, 0.08, 0.32, 0.53, 0.57, 0.63, 0.56], "lengths_angstrom": {"Ga144–H286": [2.84, 2.58, 2.27, 2.15, 1.95, 1.68, 1.56], "H286–H287": [0.76, 0.78, 0.87, 1.4, 1.63, 1.61, 1.62]}}}, "hydrogen's_vibrations_in_r²SCAN": {"moving_atoms_with_all_others_held": ["H286", "H287"], "harmonic_modes_per_cm": {"start": [272, 452, 546, 817, 967, 3914], "top": ["198i", 457, 582, 808, 1087, 1530], "end": [367, 371, 518, 534, 582, 1956], "H₂ in the gas": [4437]}, "zero_point_energy_to_add_eV": {"barrier": {"H": -0.155, "D": -0.11}, "top_over_H₂_in_the_gas": {"H": 0.0, "D": 0.0}, "reverse_barrier": {"H": 0.008, "D": 0.006}, "reaction_energy": {"H": -0.164, "D": -0.116}}}, "rates": {"about": "Estimates as (kT/h) exp(−barrier/kT), with any zero-point term above, and with no entropy or tunnelling. They are for atoms that already lie as at that end, so the supply of a reactant isn't in them. A barrier under 0.15 eV has none, nor has a path with no top between its ends, or an end that is held or that lies over a dip. The isotope ratio is from the harmonic partition functions of the modes above. An error of 0.1 eV is a factor of 18 at 125 °C, and of 6 at 400 °C.", "forward at 125 °C": {"log10_per_second": {"HSE06": 6.4, "HISS": 6.3, "LC-ωPBE": 7.5, "r²SCAN": 6.9, "r²SCAN+rVV10": 7.0, "RPBE": 6.1}, "spread_in_decades": 1.4, "rate_over_that_with_D_for_every_moving_H": 4.7}, "forward at 400 °C": {"log10_per_second": {"HSE06": 9.3, "HISS": 9.2, "LC-ωPBE": 10.0, "r²SCAN": 9.6, "r²SCAN+rVV10": 9.7, "RPBE": 9.1}, "spread_in_decades": 0.9, "rate_over_that_with_D_for_every_moving_H": 2.8}}, "electrons_in_HSE06": {"gap of Al₀.₂₅Ga₀.₇₅N, eV": 3.71, "start": {"iao_charges": {"H286": 0.02, "H287": 0.03, "Ga144": 0.57}, "hirshfeld_spins": {"Ga144": 0.44, "N126": 0.07, "N130": 0.07}, "localised orbitals over the valence edge of Al₀.₂₅Ga₀.₇₅N": [{"eV": 2.25, "spin": "up", "filling": 1.0, "largest_shares": {"Ga144": 0.38, "H287": 0.12, "N126": 0.08, "N130": 0.08}}, {"eV": 4.15, "spin": "down", "filling": 0.0, "largest_shares": {"Ga144": 0.24, "H287": 0.07, "N126": 0.06, "N130": 0.05}}]}, "top": {"iao_charges": {"H286": -0.06, "H287": -0.02, "Ga144": 0.65}, "hirshfeld_spins": {"H287": 0.3, "H286": 0.23, "Ga144": 0.12, "N126": 0.05}, "localised orbitals over the valence edge of Al₀.₂₅Ga₀.₇₅N": [{"eV": 1.15, "spin": "up", "filling": 1.0, "largest_shares": {"H287": 0.33, "H286": 0.31, "N126": 0.07, "N130": 0.06}}, {"eV": 3.73, "spin": "down", "filling": 0.0, "largest_shares": {"H287": 0.32, "H286": 0.28, "N126": 0.05}}]}, "end": {"iao_charges": {"H286": -0.09, "H287": 0.02, "Ga144": 0.65}, "hirshfeld_spins": {"H287": 0.46, "Ga144": 0.1, "H286": 0.1}, "localised orbitals over the valence edge of Al₀.₂₅Ga₀.₇₅N": [{"eV": 0.91, "spin": "up", "filling": 1.0, "largest_shares": {"H287": 0.38, "H286": 0.23, "N130": 0.08}}, {"eV": 4.0, "spin": "down", "filling": 0.0, "largest_shares": {"H287": 0.45, "H286": 0.13}}]}}, "ends_in_HSE06": {"start": [{"atom": "H286", "bonds_angstrom": {"H287": 0.761}}, {"atom": "H287", "bonds_angstrom": {"H286": 0.761}}, {"atom": "Ga144", "bonds_angstrom": {"N126": 1.986, "N130": 2.002, "N135": 2.004}, "bond_angles_degrees": [106.2, 109.6, 112.4]}], "end": [{"atom": "H286", "bonds_angstrom": {"Ga144": 1.572}}, {"atom": "H287", "bonds_angstrom": {}}, {"atom": "Ga144", "bonds_angstrom": {"H286": 1.572, "N135": 1.962, "N126": 1.967, "N130": 1.99}, "bond_angles_degrees": [104.0, 107.8, 107.9, 110.0, 112.1, 114.5]}]}, "near_atoms_in_HSE06_angstrom": {"start": {"H287": [1.69, 0.5, 0.31], "H286": [2.42, 0.36, 0.45], "Ga144": [0.33, 0.66, -1.51], "O272": [0.66, 1.26, 1.98], "N126": [-1.49, 0.17, -2.13], "O162": [-2.13, -1.62, 0.13], "N135": [1.72, -0.62, -2.14], "Al147": [-1.89, -1.61, -1.62], "O165": [1.59, -2.55, 0.22], "Al271": [-0.94, 1.07, 2.82], "Al199": [0.79, 2.85, 1.14], "Ga150": [1.26, -2.4, -1.6], "O160": [-0.63, 3.35, 0.15], "N130": [0.83, 2.45, -2.25], "O176": [1.98, -1.3, 2.49], "Al186": [2.17, 0.43, 2.6], "N132": [-0.55, -2.81, -2.23], "Ga136": [3.51, -0.24, -1.45], "O151": [3.87, -0.89, 0.34], "O163": [2.44, 2.99, 0.27], "Ga145": [-0.55, 3.69, -1.68], "Al275": [3.11, -2.34, 1.35], "Al148": [2.51, 2.9, -1.56], "Ga111": [-1.44, 0.16, -4.1], "Ga120": [1.69, -0.62, -4.1], "O225": [3.94, 0.75, 2.41], "N99": [0.34, 0.67, -4.71], "Al115": [0.81, 2.41, -4.14], "Al230": [5.13, -0.37, 1.6]}, "top, those over 0.1 Å from the start": {"H287": [0.0, 0.0, 0.0], "H286": [1.18, 0.96, -0.11], "O151": [3.74, -0.79, 0.39]}, "end, those over 0.1 Å from the start": {"H287": [0.0, -0.76, -0.07], "H286": [0.46, 0.8, -0.01], "O272": [0.75, 1.23, 2.01], "O151": [3.73, -0.78, 0.39]}}, "run_times": ["r²SCAN relaxation in our DFT code (285 atoms): 55 s on 16 vCPUs (AMD EPYC).", "r²SCAN single point with a search for lower states in our DFT code, 5 runs (284 to 286 atoms): 111 to 717 s each on 16 vCPUs (AMD EPYC, Intel Xeon).", "sketches of the reaction's routes from a model of springs: 5 s on 2 vCPUs (AMD EPYC).", "searches for saddles and their ends with a learned potential, and not DFT (286 atoms): 17 s on one shared H100.", "r²SCAN single point in our DFT code, 2 runs (286 atoms): 161 to 200 s each on 16 vCPUs (Intel Xeon).", "r²SCAN relaxation of a reaction's end in our DFT code, 3 runs (284 to 286 atoms): 305 to 510 s each on 16 vCPUs (AMD EPYC, Intel Xeon).", "search of the reaction's routes with the learned potential PET-MAD (286 atoms): 1,693 s on 16 vCPUs (AMD EPYC).", "r²SCAN elastic band in our DFT code (286 atoms): 1,302 s on 32 vCPUs (Intel Xeon).", "HSE06 relaxation in our DFT code (285 atoms): 322 s on 16 vCPUs (AMD EPYC).", "HSE06 single point with a search for lower states in our DFT code, 5 runs (284 to 286 atoms): 33 to 49 s each on one H200.", "HSE06 relaxation of a reaction's end in our DFT code, 4 runs (284 to 286 atoms): 20 to 47 s each on one H200.", "HSE06 elastic band in our DFT code (286 atoms): 205 s on one H200.", "HISS single point with a search for lower states in our DFT code, 5 runs (284 to 286 atoms): 48 to 60 s each on one H200.", "RPBE single point with a search for lower states in our DFT code, 5 runs (284 to 286 atoms): 128 to 266 s each on 16 vCPUs (AMD EPYC, Intel Xeon).", "r²SCAN+rVV10 single point with a search for lower states in our DFT code, 5 runs (284 to 286 atoms): 195 to 368 s each on 16 vCPUs (AMD EPYC, Intel Xeon).", "LC-ωPBE single point with a search for lower states in our DFT code, 5 runs (284 to 286 atoms): 64 to 89 s each on one H200.", "r²SCAN displacements of hydrogen in our DFT code, 3 runs (286 atoms): 574 to 923 s each on 16 vCPUs (AMD EPYC, Intel Xeon)."]}